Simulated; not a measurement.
{"formula": "Ba3Au2Al3", "space_group": "Cmcm", "property": "orbital make-up of the electronic states", "method": {"name": "r²SCAN, with Löwdin's projections of the states", "program": "our DFT code", "known_error": "In our tests on 61 crystals, our DFT code and VASP agreed within 0.05 eV on a centre and 1 point on a share nine times in ten, but another choice of orbitals often changes a share by 10 to 60% of itself, and typically moves a centre by 0.1 eV, or by 0.3 for an early metal's d and 0.7 for a metal's p."}, "notes": ["Our DFT code projects the states on free atoms' orbitals, made orthogonal by Löwdin's method, and our own script averages over energy, so counts and shares are approximate.", "A shell's centre is the mean energy of the middle 80% of its filled states, over all its element's atoms, and its marks are the means around their 10% and 90% points. Its count includes its share of the bonds, so a formally empty shell has one too.", "Energies are from the Fermi level, and states are counted down to −12 eV, or −17 for Ba 5p and Al 3p. A shell may have gaps between its marks, so its centre is a mean and needn't be a level. Weight in a distant band can pull a mark far out, and the centre too.", "Densities of states are of both spins, and are converged to about 5%, except beside narrow peaks and in dips. Those at the Fermi level are averaged over about 0.1 eV, so beside a steep edge they take in its tail.", "The rest of the states lies in shells that aren't named, such as most elements' outer s, or in no orbital, as between the atoms. Most metals' empty p shells aren't projected on, so their neighbours' counts and shares take in part of that weight.", "The empty d shell of Ba is projected on for the shares, and not for the counts.", "The d shell of Ba is wide enough to take in part of the neighbours' states, so its weight at the Fermi level can be too high.", "These states are calculated without spin–orbit coupling, which would split Au 5d and Ba 5p."], "values": {"filled_shells": {"Ba 5p": {"electrons_per_atom": 6.0, "centre_eV": -14.06, "lower_mark_eV": -14.4, "upper_mark_eV": -13.8}, "Au 5d": {"electrons_per_atom": 9.7, "centre_eV": -5.08, "lower_mark_eV": -5.9, "upper_mark_eV": -4.3}, "Al 3p": {"electrons_per_atom": 2.7, "centre_eV": -2.01, "lower_mark_eV": -6.7, "upper_mark_eV": -0.3}}, "states_at_the_fermi_level_per_eV_per_atom": 0.61, "mean_states_per_eV_per_atom_in_ranges_from_the_fermi_level": {"−1.5 to 0 eV": 0.58, "−0.3 to 0 eV": 0.61, "0 to 0.3 eV": 0.62, "0 to 1.5 eV": 0.67}, "shares_at_the_fermi_level_percent": {"Al 3p": 43, "Ba 5d": 41, "Au 5d": 4, "the rest": 12}, "states_at_the_fermi_level_per_eV_per_atom_of_its_element": {"Ba 5d": 0.67, "Au 5d": 0.092, "Al 3p": 0.71}}, "structure": {"cell": {"a": 4.525, "b": 12.395, "c": 16.929}, "sites": [["Ba", "4c", 0, 0.1483, 0.25], ["Ba", "8f", 0, 0.4584, 0.1047], ["Au", "8f", 0, 0.2538, 0.6119], ["Al", "4c", 0, 0.8472, 0.25], ["Al", "8f", 0, 0.1923, 0.035]], "relaxed_in": "r²SCAN", "starting_structure": "a calculated one from the Alexandria database"}, "ground_state": {"method": "r²SCAN", "program": "our DFT code", "energy_above_hull_meV_per_atom": 93, "magnetic_order": "none"}, "notes_on_the_results": {"notes": ["Within 1.5 eV of the Fermi level the density of states, per eV and atom and averaged over about 0.1 eV, is highest (0.91) at +1.00 eV. Within 1.5 eV of the Fermi level it is lowest (0.27) at the lower end of that range."]}, "run_times": {"this_property": ["Our DFT code, r²SCAN single point with density of states, 2 runs (16 atoms, 192 k-points, 1,024-point k-mesh for the density of states): 52 s to 2.5 min each on 16 vCPUs.", "Of these, the runs added for the analysis of the shells (methods run: r²SCAN) used 40 vCPU-minutes.", "Of these, the runs added for the analysis of the Fermi level (methods run: r²SCAN) used 14 vCPU-minutes.", "A calculation may also rest on runs that weren't added for it."]}}